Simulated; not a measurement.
{"formula": "MgZnTe2", "space_group": "R3m", "property": "electronic permittivity and Born charges", "method": {"name": "HSE06 perturbation theory, with the ions held, on the structure from r²SCAN+rVV10", "program": "dft", "known_error": "In our tests of HSE06 on 19 crystals without moments, the electronic permittivity was typically 2% from the measured one, and at worst 35% too low."}, "notes": ["Those differ slightly, which adds to the error of any difference between the runs, and can by itself fail a check.", "The indices and the reflectance, at normal incidence, hold well below the gap and above the vibrations, and the polarisability is by Clausius and Mossotti's relation. A single permittivity is a mean over directions, and the single index and the reflectance follow from the mean electronic permittivity. The principal indices are listed lowest first, and the birefringence is their spread.", "Tensors have x along a and y in the plane of a and b, and a Born tensor is that of the atom at its site's listed position, with a row for each direction of the field. An element's sites are numbered in the structure's order.", "The structure's stability wasn't tested in HSE06.", "The values leave out spin–orbit coupling.", "The remaining notes are on the crystal's structure and ground state.", "The gap in r²SCAN+rVV10 is typically 20 to 30% too narrow, by our tests.", "With spin–orbit coupling a gap in r²SCAN+rVV10 is usually too narrow, so it needn't be nearer the real one than the gap without."], "caution": "The crystal's structure or ground state is in some doubt; see the notes after the results.", "values": {"electronic_permittivity": 6.12, "refractive_index": 2.47, "principal_refractive_indices": [2.449, 2.485, 2.485], "birefringence": 0.036, "reflectance_below_the_gap": 0.18, "electronic_polarisability_Å3_per_formula_unit": 18.5, "electronic_permittivity_tensor": [[6.18, 0, 0], [0, 6.18, 0], [0, 0, 6.0]], "born_charges_e": [{"site": "Mg", "mean": 1.92, "tensor": [[1.82, 0, 0], [0, 1.82, 0], [0, 0, 2.12]]}, {"site": "Zn", "mean": 2.07, "tensor": [[2.18, 0, 0], [0, 2.18, 0], [0, 0, 1.87]]}, {"site": "Te1", "mean": -2.07, "tensor": [[-2.19, 0, 0], [0, -2.19, 0], [0, 0, -1.82]]}, {"site": "Te2", "mean": -1.93, "tensor": [[-1.81, 0, 0], [0, -1.81, 0], [0, 0, -2.17]]}]}, "structure": {"cell": {"a": 4.413, "c": 21.85}, "sites": [["Mg", "3a", 0, 0, 0], ["Zn", "3a", 0, 0, 0.4994], ["Te", "3a", 0, 0, 0.1277], ["Te", "3a", 0, 0, 0.6202]], "relaxed_in": "r²SCAN+rVV10", "starting_structure": "a calculated one from the Alexandria database"}, "ground_state": {"method": "r²SCAN+rVV10", "program": "dft", "energy_above_hull_meV_per_atom": 24, "magnetic_order": "none"}, "notes_on_the_results": {"notes": ["The field's first k-mesh was too coarse, so HSE06's response is from a finer one.", "The remaining notes are on the crystal's structure and ground state.", "Another structure of this formula, one from Alexandria in space group I-42d, lies 9 meV per atom below the crystal."]}, "run_times": {"this_property": ["HSE06 single point (4 atoms, 32 k-points): 7 s on 16 vCPUs (AMD EPYC).", "HSE06 DFPT permittivity and Born charges with their ground state (4 atoms, 32 k-points): 1.7 min on 16 vCPUs (AMD EPYC).", "r²SCAN DFPT permittivity and Born charges with their ground state (4 atoms, 32 k-points): 30 s on 4 vCPUs (AMD EPYC).", "r²SCAN DFPT permittivity and Born charges with their ground state (4 atoms, 108 k-points, 500-point k-mesh for the density and further k-points of its own for the field's response): 87 s on 4 vCPUs (AMD EPYC).", "HSE06 DFPT permittivity and Born charges with their ground state (4 atoms, 196 k-points, further k-points of its own for the field's response): 94 s on 32 vCPUs (AMD EPYC).", "Together these used 86 vCPU-minutes."]}}